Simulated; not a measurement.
{"formula": "Ag3NpBr6Cl2", "space_group": "C2/m", "property": "relaxed structure and formation energy", "method": {"name": "r²SCAN+rVV10", "program": "dft", "known_error": "On compounds of Pa to Cm in our tests, with or without rVV10, it missed over 50 measured formation enthalpies by 0.07 to 0.08 eV per atom and 147 volumes by 2.2% on average."}, "notes": ["A learned potential took the relaxation's first steps, and DFT finished it. No distortion of lower symmetry was looked for, except any that an order of spins or orbitals brings, so the crystal may be unstable against one.", "The values with spin–orbit coupling rest on a further run, with no atom moved and the spins started along c. All the others leave it out. With Pa to Cm we haven't tested the coupling's effect on the formation energy against measurement, and it can differ much between functionals and between programs.", "The hull is built from a list of measured and predicted phases of these elements, in the same method. Most of those were relaxed by a learned potential and then loosely by DFT, which in a few left the potential's cell as it was.", "In our tests the cohesive energies of 22 transition metals missed by 0.4 eV per atom on average, and a compound carries its elements' errors in proportion.", "In our tests the cohesive energies of Th to Cm missed by up to 1 eV per atom.", "The states at the Fermi level are averaged over about 0.1 eV.", "A label such as Ag1 counts that element's sites, in the structure's order.", "The formation energy is relative to fcc Ag, α-Np, solid Br₂ and Cl₂ molecules.", "Our list of phases has no other structure of this formula, so none was compared.", "A partly filled 5f shell has several states in r²SCAN, and a calculation can end in one that is up to 0.1 eV per atom above the lowest, with another gap and another ranking of the magnetic orders.", "The moments on neptunium are the spins alone, without the orbital moment, which opposes the spin and is usually as large or larger. The real moments on neptunium, and their order, may be quite different, or they may vanish.", "Neptunium has no stable isotope, so this crystal is radioactive.", "Without a U, r²SCAN+rVV10 can turn an insulating oxide or halide with moments into a metal.", "r²SCAN+rVV10 can give a metal moments that are too large, or that the real one lacks, and can choose the wrong order."], "caution": "Some of these results are doubtful; see the notes after them.", "structure": {"cell": {"a": 13.402, "b": 7.804, "c": 6.466, "beta": 101.59}, "sites": [["Ag", "2a", 0, 0, 0], ["Ag", "4f", 0.25, 0.25, 0.5], ["Np", "2d", 0, 0.5, 0.5], ["Br", "4i", 0.3633, 0, 0.767], ["Br", "8j", 0.1033, 0.2433, 0.754], ["Cl", "4i", 0.1569, 0, 0.2668]], "relaxed_in": "r²SCAN+rVV10", "before_relaxation": {"source": "a calculated one from the Alexandria database", "space_group": "C2/m", "cell": {"a": 14.249, "b": 8.073, "c": 6.875, "beta": 108.26}, "sites": [["Ag", "2a", 0, 0, 0], ["Ag", "4f", 0.25, 0.25, 0.5], ["Np", "2d", 0, 0.5, 0.5], ["Br", "4i", 0.379, 0, 0.7444], ["Br", "8j", 0.1081, 0.2608, 0.7458], ["Cl", "4i", 0.1543, 0, 0.2801]]}}, "values": {"formation_energy_eV_per_atom": -0.97, "energy_above_hull_meV_per_atom": 52, "cohesive_energy_eV_per_atom": 3.13, "band_gap_eV": 0.0, "states_at_fermi_level_per_eV_per_atom": 0.43, "unenhanced_sommerfeld_coefficient_mJ_per_K2_per_mol_of_atoms": 1.01, "density_g_per_cm3": 5.57, "volume_Å3_per_atom": 27.6, "magnetic_order": "ferromagnetic", "kind_of_order_is_decided_in_this_method": false, "net_moment_μB_per_formula_unit": 2.63, "formation_energy_with_spin_orbit_eV_per_atom": -0.966, "band_gap_with_spin_orbit_eV": 0.0, "states_at_fermi_level_with_spin_orbit_per_eV_per_atom": 0.44, "dimensions_of_bonding": 3, "is_polar": false, "nearest_neighbours_Å": {"Ag–Cl": 2.44, "Np–Br": 2.76}, "neighbours": {"Ag1": "2 Cl at 2.44 Å (180° apart) and 4 Br at 2.99 Å [AgCl₂Br₄ octahedron, angles 79 to 101°]", "Ag2": "2 Cl at 2.62 Å and 4 Br (2 at 2.80 and 2 at 2.84 Å) [AgCl₂Br₄ octahedron]", "Np": "6 Br (2 at 2.76 and 4 at 2.78 Å) [NpBr₆ octahedron, angles 87 to 93°]", "Br1": "1 Np at 2.76 Å and 2 Ag at 2.84 Å", "Br2": "1 Np at 2.78 Å and 2 Ag at 2.80 and 2.99 Å", "Cl": "3 Ag (1 at 2.44 and 2 at 2.62 Å)"}, "shortest_distances_of_other_pairs_Å": {"Ag–Np": 3.88, "Ag–Ag": 3.9}, "lowest_mixture_of_other_formulas": [{"formula": "Ag3Br4", "space_group": "C2/m", "share_of_atoms": 0.389, "formation_energy_eV_per_atom": -0.397, "structure_is_by_analogy": true}, {"formula": "Ag2NpBr6", "space_group": "R-3", "share_of_atoms": 0.375, "formation_energy_eV_per_atom": -1.099, "structure_is_from": "Alexandria"}, {"formula": "NpCl4", "space_group": "I4_1/a", "share_of_atoms": 0.208, "formation_energy_eV_per_atom": -2.186, "structure_is_by_analogy": true}, {"formula": "Br2", "share_of_atoms": 0.028}], "energy_above_that_mixture_meV_per_atom": 52}, "notes_on_the_results": {"notes": ["Through its 4 Br and 2 Cl, Ag1 shares corners with 8 Ag (Ag–Cl/Br–Ag 131 to 141°) and 4 Np. Through its 4 Br and 2 Cl, Ag2 shares edges with 2 Ag and 2 Np, and corners with 4 Ag (Ag–Cl/Br–Ag 131 to 141°). Through its 6 Br, Np shares edges with 4 Ag, and corners with 4 Ag.", "The NpCl₄ in the mixture lies 5 meV per atom below a measured form, which is in space group I4_1/amd (COD 4031207).", "The magnetic order is undecided, since the lowest states are too close to rank with confidence.", "Its Fermi level lies about 0.4 eV below a gap of about 0.6 eV, with 1 hole between them for every 12 atoms. r²SCAN puts the filled 5f levels of neptunium too high and the empty ones too low, which can close a gap, and then makes its magnetic order unreliable."]}, "run_times": {"relaxation_and_ground_state": ["The learned potential PET-OMat, first guess at the structure, which DFT may not use (12 atoms): 10 s on 4 vCPUs (Intel Xeon).", "r²SCAN+rVV10 single point, 2 runs (12 atoms): 50 s (60 k-points, light settings) and 2.7 min (30 k-points, spin-polarised) on 4 vCPUs (Intel Xeon).", "r²SCAN+rVV10 single point, 21 runs (spin-polarised): from 14 s (12 atoms, 60 k-points, light settings) to 4.2 min (24 atoms, 30 k-points, light settings) on 16 vCPUs, summing to 24 min.", "r²SCAN+rVV10 relaxation, 2 runs (12 atoms, spin-polarised): 2.5 min (135 k-points, 3 steps) and 3.5 min (120 k-points, 9 steps) on 16 vCPUs.", "r²SCAN+rVV10 single point with band energies (12 atoms, 288 k-points, bands at 222 k-points, spin-polarised): 3.7 min on 16 vCPUs (Intel Xeon).", "r²SCAN+rVV10 single point with density of states (12 atoms, 60 k-points, 480-point k-mesh for the density of states, spin-polarised): 2.2 min on 16 vCPUs (Intel Xeon).", "r²SCAN+rVV10+SOC single point with density of states (12 atoms, 60 k-points, 480-point k-mesh for the density of states): 11 min on 16 vCPUs (Intel Xeon).", "Together these used 13 vCPU-hours."]}}